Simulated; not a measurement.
{"formula": "(NH4)2Cu2P6O18·8H2O", "space_group": "P-1", "property": "magnetic ground state among collinear orders", "method": {"name": "r²SCAN+U+rVV10 (U = 3 eV on Cu)", "program": "dft", "known_error": "It can choose the wrong order, or give one to a crystal that really has none, and on three antiferromagnets of divalent Cu in our tests, r²SCAN with a U made the strongest coupling 1.3 to 1.9 times the measured one. Its competing phases and elements may have used any of our builds. Put on one zero, their energies agreed within 0.13 meV per atom in nine of ten, but about one magnetic run in fifty ended in another state."}, "notes": ["The formula unit of a net moment is NH₁₂CuP₃O₁₃.", "The moments are spins alone, and a site's is that within a sphere whose radius is about 0.4 of its atom's shortest bond.", "A label such as Cu1 counts that element's sites, in the structure's order.", "In our tests on ten oxides and oxychlorides of divalent Cu, the gap in r²SCAN with a U missed measured ones by 0.4 eV on average, and was from 1.0 too narrow to 0.4 too wide."], "caution": "Some of these results are doubtful; see the notes after them.", "values": {"magnetic_order": "ferromagnetic", "kind_of_order_is_decided_in_this_method": false, "net_moment_μB_per_formula_unit": 1.0, "magnetisation_T": 0.043, "site_moments_μB": {"Cu1": 0.79, "Cu2": 0.79}}, "structure": {"cell": {"a": 7.325, "b": 9.31, "c": 9.611, "alpha": 62.29, "beta": 70.65, "gamma": 81.5}, "sites": [["N", "2i", 0.1905, 0.1615, 0.3119], ["H", "2i", -0.0374, 0.3557, 0.5433], ["H", "2i", 0.0973, 0.1592, 0.6803], ["H", "2i", 0.1413, 0.9693, 0.7301], ["H", "2i", 0.0465, 0.1428, 0.3332], ["H", "2i", 0.1787, 0.4146, 0.4902], ["H", "2i", 0.1672, 0.6153, 0.0938], ["H", "2i", 0.1962, 0.2327, 0.3659], ["H", "2i", 0.2596, 0.0538, 0.3579], ["H", "2i", 0.2883, 0.5783, 0.2138], ["H", "2i", 0.2567, 0.222, 0.1865], ["H", "2i", 0.3042, 0.9349, 0.0992], ["H", "2i", 0.3768, 0.9872, 0.9077], ["Cu", "1a", 0, 0, 0], ["Cu", "1e", 0.5, 0.5, 0], ["P", "2i", 0.2231, 0.3651, 0.8664], ["P", "2i", 0.3246, 0.7092, 0.6863], ["P", "2i", 0.4447, 0.7265, 0.3546], ["O", "2i", 0.0337, 0.2794, 0.9432], ["O", "2i", 0.0725, 0.0473, 0.7718], ["O", "2i", 0.0987, 0.3242, 0.5192], ["O", "2i", 0.1798, 0.5563, 0.7749], ["O", "2i", 0.2077, 0.8585, 0.6277], ["O", "2i", 0.2621, 0.5386, 0.144], ["O", "2i", 0.2681, 0.9372, 0.0087], ["O", "2i", 0.2941, 0.6174, 0.3791], ["O", "2i", 0.3415, 0.3312, 0.7115], ["O", "2i", 0.3519, 0.334, 0.9694], ["O", "2i", 0.4249, 0.9042, 0.2528], ["O", "2i", 0.4438, 0.6916, 0.7915], ["O", "2i", 0.4672, 0.6904, 0.5283]], "relaxed_in": "r²SCAN+U+rVV10 (U = 3 eV on Cu)", "starting_structure": "a measured one from the Crystallography Open Database"}, "ground_state": {"method": "r²SCAN+U+rVV10", "program": "dft", "energy_above_hull_meV_per_atom": 19}, "notes_on_the_results": {"notes": ["The lowest orders that were compared lie within 1 meV per magnetic atom of each other, so in this method the crystal would order only below about 10 K, if at all, unless other pairs of spins couple more strongly.", "The magnetic order is undecided, since the lowest states are too close to rank with confidence. One of them has opposed spins and no net moment, and the values are for another.", "This is the lowest state found from 11 collinear starts. With the full k-points, and relaxed only where that promised a gain, the best other state, in which the share of Cu1–Cu2 pairs that are opposed is none at 5.48 Å, all at 6.33 Å and all at 8.22 Å, lies within 0.1 meV per Cu of it.", "The electrons with a U may settle in several states, and this is the lowest that a search found in this cell."]}}